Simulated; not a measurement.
{"material": "amorphous Al₅₂Hf₄₈ oxynitride with 44% N", "family": "amorphous high-κ oxides", "design": {"base": "Al", "second": "Hf", "second_percent": 48, "third": null, "third_percent": 0, "fourth": null, "fourth_percent": 0, "nitrogen": 44}, "nominal_atomic_percent": {"Al": 21.43, "Hf": 19.78, "N": 25.86, "O": 32.92}, "method": "One cell of this glass, which learned potentials quenched from the melt and DFT then relaxed. One cell's values scatter about the glass's. Springs kept the hot anions from pairing. So fast a quench leaves more disorder than a real glass has, and the composition may really crystallise or unmix. VASP then calculated the cells in r²SCAN+rVV10 at one k-point, without spin. A cell counts as relaxed if no force is over 0.15 eV/Å. A learned potential proposes how the ions follow a strain or a field, and directions in which it slides are pinned. That can leave one cell's modulus a fifth too high. The moduli are Voigt's averages, an upper bound. Neighbours are counted within 1.32 times the cation's usual distance to its three nearest anions, and their means are over the cations. The mean bond length averages each kind of bond's median. The formation energy is from the elements' crystals and molecules, whose runs had their own cutoff and k-meshes, with no correction. The electrons' responses are plain r²SCAN's. The spectrum is of independent electrons on a finer mesh, with the empty bands raised by HSE06's shift. Tauc's line is fitted where α is 30,000 to 200,000 per cm, and no gap is given where it ends well below the cells' lowest transitions. The index is at 633 nm, from ε∞ in a finite field, with that spectrum's dispersion.", "check_against_measurements": {"summary": "Against measurements on dense films and bulk glasses of oxides and oxynitrides, this method's mean error, and its root-mean-square error in a change, were: density 1% low and 5% (45 cases); Young's modulus 18% low and 21% (29 cases); index 1% high and 3% (34 cases); dielectric constant κ 3% low and 37% (76 cases); Tauc gap 13% low and 23% (31 cases, and 1 with no value). Over amorphous materials of all sorts, they were 1% high and 2% for 50 bond lengths, and 1% high and 13% for 53 coordination numbers. No formation energy or thermal conductivity was compared.", "properties": {"density": {"bar": "met", "least_change_taken_as_resolved": "12%"}, "Young's modulus": {"bar": "missed, with an error in a change of 21% (23% among films), against a bar of 11% and 64% for predicting no change", "least_change_taken_as_resolved": "26%"}, "refractive index": {"bar": "missed, with an error in a change of 4.1% among films, against a bar of 3.5% and 19% for predicting no change", "least_change_taken_as_resolved": "7%"}, "dielectric constant κ": {"bar": "missed, with an error in a change of 37% (45% among films), against a bar of 15% and 90% for predicting no change", "least_change_taken_as_resolved": "57%"}, "Tauc gap": {"bar": "missed, with an error in a change of 23%, against a bar of 9% and 39% for predicting no change", "least_change_taken_as_resolved": "26%"}, "mean bond length": {"bar": "missed, with an error in a change of 2.7% among films, against a bar of 2% and 22% for predicting no change", "least_change_taken_as_resolved": "4%"}, "mean coordination number": {"bar": "missed, with an error in a change of 13% (15% among films), against a bar of 10% and 69% for predicting no change", "least_change_taken_as_resolved": "17%"}}}, "atoms_in_the_cell": {"Al": 21, "Hf": 19, "N": 25, "O": 32}, "density_g_per_cm3": 6.817, "youngs_modulus_gpa": 163.102, "mean_coordination": 5.1, "mean_bond_length_angstrom": 2.005, "formation_energy_ev_per_atom": -2.547, "static_dielectric_constant": 16.367, "refractive_index": 2.156, "tauc_gap_ev": 3.742, "bulk_modulus_gpa": 140.368, "shear_modulus_gpa": 62.427, "electronic_dielectric_constant": 4.447, "hse06_gap_between_levels_at_gamma_ev": 3.982, "failures": [], "structure_from_the_learned_potential": {"cubic_cell_side_angstrom": 10.547, "positions_angstrom": {"Al": [[2.009, 4.941, 1.53], [6.103, 0.954, 2.314], [10.514, 7.168, 2.328], [9.638, 1.699, 8.785], [6.571, 1.843, 8.449], [10.273, 5.011, 10.262], [2.831, 2.459, 7.134], [2.403, 7.965, 4.972], [5.566, 4.822, 9.3], [5.322, 4.311, 1.869], [1.456, 2.206, 10.49], [9.785, 4.495, 3.201], [5.492, 7.074, 3.929], [1.251, 6.302, 7.396], [3.096, 0.612, 2.41], [6.915, 8.115, 10.034], [2.44, 4.221, 9.148], [2.475, 0.872, 5.045], [2.947, 7.937, 2.136], [4.454, 2.369, 0.13], [1.688, 7.529, 10.451]], "Hf": [[5.395, 1.864, 5.274], [4.03, 10.152, 10.426], [7.433, 4.956, 4.549], [4.003, 5.204, 6.191], [9.851, 10.053, 0.13], [2.538, 3.266, 3.651], [8.202, 2.387, 0.662], [6.672, 7.021, 6.979], [1.239, 9.687, 7.395], [7.84, 5.714, 1.224], [3.898, 7.761, 8.469], [7.427, 9.813, 5.464], [8.389, 4.643, 8.222], [4.909, 10.349, 7.673], [8.024, 9.062, 2.636], [9.585, 7.284, 5.406], [0.152, 3.706, 6.096], [0.5, 9.855, 3.612], [9.308, 7.798, 8.491]], "N": [[7.496, 6.64, 8.954], [10.033, 9.008, 1.908], [5.967, 2.574, 1.326], [5.692, 5.983, 5.395], [6.478, 0.831, 6.806], [1.674, 2.415, 5.699], [9.183, 9.605, 4.46], [3.547, 4.149, 2.072], [10.314, 1.539, 0.13], [8.248, 5.742, 6.331], [9.695, 3.16, 7.713], [2.934, 9.575, 8.543], [2.927, 1.376, 0.704], [7.968, 1.485, 9.479], [0.311, 7.934, 7.078], [5.405, 8.847, 9.419], [1.654, 6.747, 1.583], [6.716, 8.401, 4.147], [5.003, 1.147, 9.302], [1.308, 4.16, 0.009], [9.146, 6.291, 3.418], [8.177, 8.42, 6.823], [3.834, 1.556, 3.881], [1.852, 9.725, 5.37], [8.613, 4.253, 10.311]], "O": [[4.924, 5.961, 8.095], [10.342, 0.185, 8.224], [5.112, 8.494, 6.814], [6.515, 0.654, 4.033], [8.32, 4.0, 2.333], [2.33, 9.53, 2.455], [10.261, 5.863, 8.66], [2.113, 2.407, 8.753], [4.359, 3.276, 6.631], [0.844, 7.727, 4.024], [6.363, 3.366, 4.592], [9.782, 6.341, 0.806], [4.104, 3.89, 9.698], [2.249, 6.57, 9.067], [3.755, 7.577, 3.696], [2.171, 4.637, 7.459], [7.231, 7.744, 1.208], [6.56, 3.685, 8.347], [5.966, 5.241, 0.41], [3.305, 8.218, 0.365], [9.317, 3.687, 4.674], [2.894, 4.876, 4.671], [4.808, 10.384, 1.785], [6.197, 5.656, 2.855], [0.389, 5.701, 5.892], [1.411, 1.124, 3.348], [0.441, 8.594, 9.802], [2.834, 7.044, 6.483], [3.627, 0.894, 6.536], [8.372, 9.108, 9.757], [7.745, 0.313, 1.696], [0.871, 4.156, 2.75]]}}, "structure_relaxed_by_dft": {"cubic_cell_side_angstrom": 10.55, "positions_angstrom": {"Al": [[2.008, 4.949, 1.53], [6.12, 0.948, 2.295], [10.514, 7.178, 2.325], [9.637, 1.719, 8.797], [6.567, 1.847, 8.453], [10.278, 5.024, 10.261], [2.858, 2.411, 7.14], [2.399, 7.957, 4.974], [5.568, 4.832, 9.302], [5.328, 4.315, 1.869], [1.459, 2.217, 10.494], [9.794, 4.496, 3.212], [5.49, 7.067, 3.943], [1.232, 6.319, 7.404], [3.114, 0.602, 2.402], [6.884, 8.115, 10.04], [2.444, 4.226, 9.141], [2.508, 0.852, 5.044], [2.96, 7.935, 2.127], [4.465, 2.364, 0.116], [1.676, 7.545, 10.453]], "Hf": [[5.409, 1.848, 5.273], [4.003, 10.155, 10.422], [7.438, 4.964, 4.543], [3.981, 5.195, 6.197], [9.798, 10.089, 0.124], [2.531, 3.235, 3.624], [8.208, 2.424, 0.666], [6.661, 7.032, 6.984], [1.219, 9.721, 7.387], [7.851, 5.731, 1.223], [3.864, 7.75, 8.451], [7.453, 9.811, 5.485], [8.396, 4.643, 8.199], [4.951, 10.327, 7.689], [8.022, 9.053, 2.651], [9.592, 7.31, 5.412], [0.218, 3.727, 6.119], [0.51, 9.87, 3.599], [9.304, 7.812, 8.522]], "N": [[7.483, 6.641, 8.962], [10.023, 9.012, 1.907], [5.974, 2.574, 1.328], [5.672, 5.968, 5.4], [6.499, 0.829, 6.808], [1.675, 2.361, 5.72], [9.197, 9.599, 4.459], [3.55, 4.161, 2.084], [10.307, 1.573, 0.138], [8.236, 5.756, 6.326], [9.723, 3.171, 7.714], [2.914, 9.575, 8.529], [2.931, 1.384, 0.704], [7.969, 1.494, 9.486], [0.311, 7.958, 7.099], [5.389, 8.861, 9.388], [1.652, 6.754, 1.586], [6.748, 8.365, 4.187], [5.011, 1.138, 9.309], [1.312, 4.166, 0.005], [9.149, 6.296, 3.402], [8.192, 8.429, 6.84], [3.85, 1.542, 3.872], [1.863, 9.72, 5.356], [8.615, 4.269, 10.311]], "O": [[4.917, 5.964, 8.092], [10.314, 0.171, 8.29], [5.083, 8.488, 6.801], [6.513, 0.628, 4.017], [8.334, 3.998, 2.333], [2.34, 9.532, 2.429], [10.251, 5.869, 8.652], [2.137, 2.408, 8.757], [4.356, 3.269, 6.636], [0.838, 7.743, 4.025], [6.414, 3.344, 4.627], [9.786, 6.365, 0.789], [4.107, 3.9, 9.703], [2.224, 6.568, 9.069], [3.752, 7.58, 3.697], [2.125, 4.644, 7.455], [7.215, 7.75, 1.219], [6.566, 3.686, 8.36], [5.977, 5.235, 0.411], [3.322, 8.196, 0.352], [9.363, 3.712, 4.703], [2.843, 4.829, 4.696], [4.817, 10.39, 1.77], [6.205, 5.655, 2.859], [0.384, 5.735, 5.895], [1.426, 1.138, 3.331], [0.423, 8.62, 9.834], [2.823, 7.036, 6.487], [3.677, 0.873, 6.514], [8.334, 9.11, 9.77], [7.767, 0.296, 1.68], [0.866, 4.139, 2.731]]}}, "run_times": ["melt and quench on the learned potential PET-MAD-S 1.6 (with VASP's single points, to correct its pressure), 6 runs (97 to 102 atoms): 6,991 to 7,451 s each on 4 vCPUs (AMD EPYC).", "r²SCAN+rVV10 relaxation in VASP, 6 runs (97 to 102 atoms): 230 to 717 s each on 16 vCPUs (AMD EPYC, Intel Xeon).", "r²SCAN response to a field in VASP, 4 runs (97 to 102 atoms): 1,043 to 2,959 s each on 16 vCPUs (AMD EPYC).", "r²SCAN+rVV10 force constants in VASP, 4 runs (97 to 102 atoms): 473 to 1,341 s each on 16 vCPUs (AMD EPYC, Intel Xeon).", "r²SCAN+rVV10 elastic constants in VASP, 6 runs (97 to 102 atoms): 866 to 1,404 s each on 16 vCPUs (AMD EPYC).", "HSE06 levels in VASP, 4 runs (97 to 102 atoms): 137 to 273 s each on 16 vCPUs (AMD EPYC).", "r²SCAN optical spectrum in VASP, 4 runs (97 to 102 atoms): 543 to 870 s each on 16 vCPUs (AMD EPYC)."]}